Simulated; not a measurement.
{"material": "In(101) on Pd₂Si(11−21) (Fe₂P structure)", "family": "metal films on ceramics with which they would react", "design": {"metal": "In(101)", "substrate": "Pd2Si(11-21)"}, "interface": "In(101) on Pd₂Si(11−21) (Fe₂P structure)", "metal_structure": "body-centred tetragonal", "model": "A clean film on a clean face, at 0 K. It is strained to a common cell with at least six of its atoms to a layer, and never to a smaller one or a multiple of that, even where the two lattices match, so it usually meets the face at many different sites. The work of adhesion is the work to part them, or twice the metal's surface energy if that is less. The contact angle follows from it by the Young–Dupré equation.", "method": "r²SCAN+rVV10 with PAW at 450 eV, in the DFT code. The learned potential PET-MAD searched for the face's reconstruction and the film's placing, and DFT relaxed the lowest that it found, with the ceramic's lower half held and the film's outer layers rigid. There is no dipole correction. Each material's crystal and surface energy, and an insulator's band edges, were calculated once beforehand, and aren't among this design's timed runs.", "check_against_measurements": {"summary": "This method failed its check. On 45 pairs that would react, changes in the work of adhesion were 1.3 J/m² from those of liquid drops, mostly read at second hand, where 0.45 was allowed and predicting none gives 0.94. Under half of the large changes had the right sign. The drops' works were divided by 0.78, for temperature. A real drop lies on the products of its reaction, while this film lies on the unreacted crystal. The angle was not scored, and the height and any barrier are unchecked.", "properties": {}}, "known_limit": "The work to part is the strained film's, while the metal's surface energy is the unstrained one. The contact angle, the cap on the work of adhesion and any interface energy therefore mix the two, and may be biased where the strain changes the film's area by over 5%, as it does in this cell. The size of that bias wasn't calculated.", "caution": "Some of these results are doubtful; see the notes after them.", "work_of_adhesion_J_per_m2": 1.03, "work_to_part_J_per_m2": 1.94, "work_to_part_before_sides_relax_J_per_m2": 2.17, "work_to_part_by_PET_MAD_J_per_m2": 1.48, "given_back_as_sides_relax_J_per_m2": {"film": 0.1, "ceramic": 0.13}, "contact_angle_degrees": 0, "metal_surface_energy_J_per_m2": 0.52, "ceramic_surface_energy_mean_of_both_faces_J_per_m2": 1.76, "first_layer_above_highest_ceramic_atom_angstrom": 2.03, "first_layer_to_nearest_ceramic_atom": {"In–Si": {"least_angstrom": 2.84, "mean_angstrom": 3.14, "film_atoms": 12, "film_atoms_near_the_least": 7, "near_means_within_angstrom": 0.35}, "In–Pd": {"least_angstrom": 2.77, "mean_angstrom": 2.85, "film_atoms": 12, "film_atoms_near_the_least": 12, "near_means_within_angstrom": 0.35}}, "in_the_top_angstrom_of_a_cell_of_the_bare_face": "3 Si and 6 Pd", "area_angstrom2": 106.2, "film_principal_strains": [-0.0197, -0.0493], "angle_as_laid_between_film_shortest_in_plane_bond_and_face_shortest_repeat_degrees": 49.7, "k_mesh": [3, 2, 1], "crystals": ["Pd₂Si is indexed in P-62m, with a = 6.460 Å, c = 3.479 Å, as DFT relaxed it. It started from the Crystallography Open Database's entry 9017376, which PET-MAD relaxed first."], "structure_relaxed_by_PET_MAD": {"cell_angstrom": [[-6.143, -7.239, 0.0], [8.532, -7.239, 0.0], [0.0, 0.0, 29.93]], "elements": ["Si", "Si", "Pd", "Pd", "Pd", "Pd", "Pd", "Pd", "Pd", "Pd", "Pd", "Pd", "Pd", "Pd", "Si", "Si", "Si", "Si", "Si", "Si", "Pd", "Pd", "Pd", "Pd", "Pd", "Pd", "Pd", "Pd", "Pd", "Pd", "Pd", "Pd", "Si", "Si", "Si", "Si", "Si", "Si", "Pd", "Pd", "Pd", "Pd", "Pd", "Pd", "Pd", "Pd", "Pd", "Pd", "Pd", "Pd", "Si", "Si", "Si", "Si", "Si", "Si", "Pd", "Pd", "Pd", "Pd", "Pd", "Pd", "Pd", "Pd", "Pd", "Pd", "Pd", "Pd", "Si", "Si", "Si", "Si", "In", "In", "In", "In", "In", "In", "In", "In", "In", "In", "In", "In", "In", "In", "In", "In", "In", "In", "In", "In", "In", "In", "In", "In", "In", "In", "In", "In", "In", "In", "In", "In", "In", "In", "In", "In", "In", "In", "In", "In", "In", "In", "In", "In", "In", "In", "In", "In"], "positions_angstrom": [[-1.521, -1.811, 5.525], [-0.327, -9.05, 5.525], [-0.013, -0.024, 5.5], [1.182, -7.264, 5.5], [4.132, -12.404, 5.972], [2.937, -5.165, 5.972], [4.693, -9.538, 5.963], [-2.645, -9.538, 5.963], [-1.629, -4.176, 5.966], [-0.435, -11.416, 5.966], [-1.396, -6.992, 6.527], [5.941, -6.992, 6.527], [1.877, -9.752, 6.533], [0.682, -2.513, 6.533], [0.464, -5.203, 6.469], [1.658, -12.442, 6.469], [3.345, -7.63, 6.421], [-3.992, -7.63, 6.421], [-3.29, -3.886, 7.716], [4.047, -3.886, 7.716], [-1.73, -2.042, 7.933], [-0.535, -9.281, 7.933], [2.422, -14.372, 8.315], [1.227, -7.132, 8.315], [2.915, -11.584, 8.343], [1.72, -4.345, 8.343], [-3.389, -6.259, 8.31], [3.948, -6.259, 8.31], [-1.059, -4.653, 8.727], [0.136, -11.892, 8.727], [4.114, -9.042, 8.727], [-3.224, -9.042, 8.727], [6.058, -7.273, 8.978], [-1.279, -7.273, 8.978], [0.37, -2.446, 8.978], [1.565, -9.686, 8.978], [-5.014, -5.892, 10.149], [2.324, -5.895, 10.156], [-3.398, -4.022, 10.259], [3.94, -4.021, 10.248], [-1.715, -1.831, 10.791], [-0.513, -9.074, 10.794], [0.006, -6.315, 10.874], [7.35, -6.321, 10.865], [2.202, -8.257, 10.77], [1.011, -1.02, 10.765], [2.449, -11.059, 11.124], [1.265, -3.821, 11.118], [-2.759, -6.767, 10.926], [4.579, -6.767, 10.93], [4.37, -9.208, 11.37], [-2.95, -9.197, 11.363], [-1.196, -4.236, 11.159], [-0.014, -11.498, 11.164], [-0.5, -0.68, 12.722], [0.69, -7.922, 12.731], [-4.856, -6.065, 12.722], [2.48, -6.079, 12.741], [5.059, -10.861, 13.172], [3.853, -3.623, 13.143], [5.639, -8.081, 13.255], [-1.696, -8.071, 13.264], [-0.696, -3.066, 13.202], [0.473, -10.326, 13.213], [2.857, -8.866, 13.469], [-4.453, -8.863, 13.457], [-0.132, -5.802, 13.757], [1.059, -13.063, 13.754], [2.696, -11.274, 13.577], [1.507, -4.028, 13.563], [-2.415, -5.759, 13.047], [4.909, -5.767, 13.061], [-2.694, -9.639, 15.597], [-4.858, -12.396, 16.279], [-0.725, -11.772, 15.649], [2.259, -12.181, 16.286], [-7.172, -14.413, 16.042], [-2.667, -14.173, 15.402], [0.439, -14.878, 15.861], [2.807, -16.646, 16.018], [1.124, -9.196, 15.793], [-1.857, -17.086, 15.724], [0.578, -18.671, 15.585], [4.408, -14.03, 15.335], [0.972, -9.595, 18.91], [-1.084, -12.037, 18.772], [2.03, -12.683, 19.166], [5.215, -13.226, 18.286], [-3.178, -14.438, 18.666], [-0.034, -15.072, 18.868], [3.256, -15.615, 18.963], [6.36, -16.262, 18.645], [-2.023, -17.514, 18.808], [1.141, -18.06, 18.786], [4.334, -18.626, 19.074], [2.181, -21.037, 19.041], [-0.663, -8.292, 21.73], [-2.71, -10.706, 21.73], [0.446, -11.309, 21.73], [3.603, -11.912, 21.73], [-4.758, -13.119, 21.73], [-1.601, -13.722, 21.73], [1.556, -14.325, 21.73], [4.712, -14.928, 21.73], [-3.649, -16.135, 21.73], [-0.492, -16.738, 21.73], [2.665, -17.342, 21.73], [0.617, -19.755, 21.73], [-0.837, -10.22, 24.43], [-2.885, -12.633, 24.43], [0.272, -13.236, 24.43], [3.429, -13.839, 24.43], [-4.932, -15.046, 24.43], [-1.776, -15.649, 24.43], [1.381, -16.252, 24.43], [4.538, -16.856, 24.43], [2.319, -10.823, 24.43], [-0.666, -18.665, 24.43], [2.49, -19.269, 24.43], [6.585, -14.442, 24.43]]}, "structure_relaxed_by_DFT": {"cell_angstrom": [[-6.143, -7.239, 0.0], [8.532, -7.239, 0.0], [0.0, 0.0, 29.93]], "elements": ["Si", "Si", "Pd", "Pd", "Pd", "Pd", "Pd", "Pd", "Pd", "Pd", "Pd", "Pd", "Pd", "Pd", "Si", "Si", "Si", "Si", "Si", "Si", "Pd", "Pd", "Pd", "Pd", "Pd", "Pd", "Pd", "Pd", "Pd", "Pd", "Pd", "Pd", "Si", "Si", "Si", "Si", "Si", "Si", "Pd", "Pd", "Pd", "Pd", "Pd", "Pd", "Pd", "Pd", "Pd", "Pd", "Pd", "Pd", "Si", "Si", "Si", "Si", "Si", "Si", "Pd", "Pd", "Pd", "Pd", "Pd", "Pd", "Pd", "Pd", "Pd", "Pd", "Pd", "Pd", "Si", "Si", "Si", "Si", "In", "In", "In", "In", "In", "In", "In", "In", "In", "In", "In", "In", "In", "In", "In", "In", "In", "In", "In", "In", "In", "In", "In", "In", "In", "In", "In", "In", "In", "In", "In", "In", "In", "In", "In", "In", "In", "In", "In", "In", "In", "In", "In", "In", "In", "In", "In", "In"], "positions_angstrom": [[-1.521, -1.811, 5.525], [-0.327, -9.05, 5.525], [-0.013, -0.024, 5.5], [1.182, -7.264, 5.5], [4.132, -12.404, 5.972], [2.937, -5.165, 5.972], [4.693, -9.538, 5.963], [-2.645, -9.538, 5.963], [-1.629, -4.176, 5.966], [-0.435, -11.416, 5.966], [-1.396, -6.992, 6.527], [5.941, -6.992, 6.527], [1.877, -9.752, 6.533], [0.682, -2.513, 6.533], [0.464, -5.203, 6.469], [1.658, -12.442, 6.469], [3.345, -7.63, 6.421], [-3.992, -7.63, 6.421], [-3.29, -3.886, 7.716], [4.047, -3.886, 7.716], [-1.73, -2.042, 7.933], [-0.535, -9.281, 7.933], [2.422, -14.372, 8.315], [1.227, -7.132, 8.315], [2.915, -11.584, 8.343], [1.72, -4.345, 8.343], [-3.389, -6.259, 8.31], [3.948, -6.259, 8.31], [-1.059, -4.653, 8.727], [0.136, -11.892, 8.727], [4.114, -9.042, 8.727], [-3.224, -9.042, 8.727], [6.058, -7.273, 8.978], [-1.279, -7.273, 8.978], [0.37, -2.446, 8.978], [1.565, -9.686, 8.978], [-5.014, -5.905, 10.13], [2.324, -5.905, 10.14], [-3.37, -4.044, 10.265], [3.967, -4.04, 10.247], [-1.78, -1.766, 10.791], [-0.582, -9.01, 10.808], [-0.001, -6.267, 10.843], [7.336, -6.268, 10.848], [2.16, -8.262, 10.766], [0.968, -1.025, 10.765], [2.49, -11.041, 11.114], [1.312, -3.806, 11.12], [-2.772, -6.864, 10.894], [4.563, -6.865, 10.889], [4.334, -9.245, 11.368], [-2.99, -9.233, 11.361], [-1.136, -4.145, 11.103], [0.043, -11.398, 11.107], [-0.522, -0.631, 12.726], [0.67, -7.872, 12.737], [-4.886, -6.024, 12.66], [2.462, -6.035, 12.68], [5.049, -10.841, 13.17], [3.853, -3.597, 13.13], [5.601, -8.067, 13.258], [-1.723, -8.04, 13.288], [-0.697, -3.007, 13.147], [0.468, -10.279, 13.173], [2.849, -8.831, 13.442], [-4.455, -8.812, 13.438], [-0.156, -5.747, 13.691], [1.024, -13.033, 13.724], [2.679, -11.243, 13.593], [1.505, -3.982, 13.6], [-2.41, -5.713, 12.921], [4.911, -5.735, 12.926], [-2.705, -9.579, 15.577], [-4.816, -12.309, 16.219], [-0.763, -11.735, 15.549], [2.22, -12.26, 16.226], [-7.057, -14.409, 15.958], [-2.679, -14.17, 15.358], [0.363, -14.845, 15.849], [2.781, -16.528, 15.958], [1.178, -9.254, 15.802], [-1.87, -17.108, 15.726], [0.623, -18.639, 15.518], [4.512, -13.947, 15.265], [0.984, -9.634, 18.914], [-1.02, -12.075, 18.672], [2.128, -12.682, 19.106], [5.258, -13.234, 18.252], [-3.117, -14.505, 18.677], [0.054, -15.074, 18.873], [3.309, -15.667, 18.928], [6.362, -16.308, 18.577], [-1.959, -17.499, 18.785], [1.221, -18.066, 18.7], [4.383, -18.728, 19.046], [2.184, -21.082, 18.989], [-0.682, -8.285, 21.691], [-2.73, -10.698, 21.691], [0.427, -11.302, 21.691], [3.584, -11.905, 21.691], [-4.777, -13.112, 21.691], [-1.62, -13.715, 21.691], [1.536, -14.318, 21.691], [4.693, -14.922, 21.691], [-3.668, -16.128, 21.691], [-0.511, -16.731, 21.691], [2.646, -17.335, 21.691], [0.598, -19.748, 21.691], [-0.857, -10.212, 24.39], [-2.904, -12.626, 24.39], [0.253, -13.229, 24.39], [3.409, -13.832, 24.39], [-4.952, -15.039, 24.39], [-1.795, -15.642, 24.39], [1.362, -16.245, 24.39], [4.519, -16.849, 24.39], [2.3, -10.816, 24.39], [-0.686, -18.658, 24.39], [2.471, -19.262, 24.39], [6.566, -14.435, 24.39]]}, "work_of_adhesion_is_capped": "The calculated work to part is larger than the metal's own work of cohesion, so the work of adhesion is the latter. The work to part is the interface's, and a margin of under about 0.1 J/m² doesn't settle which would break first.", "notes_on_the_results": {"warnings": ["The first layer's atoms have moved sideways against one another by 0.7 Å in rms, so that layer has turned or rearranged under the rest of the film, and the results are for that structure. In PET-MAD this placing takes 1.48 J/m² to part, against a median of 1.47 for all 16.", "The ceramic's top, from which the height is taken, is at its highest Pd, and 0.21 Å above the bare face's. Of the atoms in its outer 1 Å, 6 of 12 Pd have risen by 0.14 to 0.35 Å and 2 of 6 Si have sunk by 0.40 Å. The rest have kept their heights within 0.1 Å.", "By PET-MAD's energies of known phases, these two would react, by 0.12 eV an atom. This is their contact before any new phase has grown."]}, "run_times": ["search of a film's placings with PET-MAD (120 atoms): 89 s on 16 vCPUs (Intel Xeon).", "r²SCAN+rVV10 relaxation of a slab, 5 runs (48 to 120 atoms): 99 to 477 s each on 16 vCPUs (AMD EPYC, Intel Xeon)."]}